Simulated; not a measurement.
{"material": "amorphous SiO₂/largely crystalline HfO₂ with an oxide layer of 75% Be and 25% Ce", "family": "dipole layers between amorphous silica and largely crystalline hafnia", "design": {"dopant": "Be", "codopant": "Ce", "share": 25}, "added_cations_1e14_per_cm2": {"Be": 5.44, "Ce": 1.81}, "method": "Learned potentials made this structure. NEP89 quenched the two films, and PET-MAD relaxed them, and then, with every mass set to 25 u, melted the middle of the stack at 5000 K, held it at 3200 K for 4.5 ps, cooled it to 1400 K in 9 ps and then to 100 K, and relaxed it. r²SCAN at 500 eV (PAW, Γ point, dipole correction) then relaxed it for up to 12 steps, towards 0.12 eV/Å. Atoms tagged 0 stayed where the potentials put them, and those tagged 2 moved as one body. The undoped stacks' and crystalline oxides' values were calculated beforehand in the DFT code, with the same PAW files. A threshold shift is the vacuum step of a blank, which is the same stack with a layer of HfO₂, less this stack's.", "check_against_measurements": "This method missed its check: for six elements, differences between mean shifts were 0.32 V off, where 0.25 was allowed and predicting no change gives 0.44. That supports a large change's direction, and not its size. The other quantities are unchecked. No measured shift was compared for Be. No measured shift was compared for Ce.", "limits": "There is no silicon channel, gate metal or fixed charge, and the layer was put at the interface by hand. The potentials have no explicit long-range electrostatics. PET-MAD's energies favour large dipoles more than r²SCAN's do, so it probably exaggerates differences between layers. The slab's free faces can set its gap. The melt's height is fixed by an assumed volume for each oxide, which the added thickness mostly repeats.", "note": "This is one small glass. Its step scatters from glass to glass by 0.6 to 1.2 V, depending on the layer, so only the mean of many is a prediction. A state's shares are as the DFT code divides it among the atoms, and another division would give other shares.", "zero_of_the_shifts": "The blank only adds HfO₂ to HfO₂, which should shift nothing, yet its vacuum step lies 0.26 ± 0.05 V from that of the stack with no layer, for an unknown cause. So the zero of these shifts is unsure by about that much, and those from the blank were mostly more negative than the measured ones. This layer's mean shift is negative from the blank and positive from the stack with no layer, so the calculation doesn't show which way it moves a threshold.", "threshold_shift_of_all_cells_V": {"mean": -0.1, "standard_error": 0.067, "cells": 124, "mean_from_the_stack_with_no_layer": 0.153}, "r2SCAN": {"vacuum_step_hafnia_less_silica_eV": -1.375, "slab_gap_eV": 1.367, "highest_filled_state_shares": {"O": 0.94, "Si": 0.0, "Hf": 0.04, "Be": 0.02, "Ce": 0.0}, "lowest_empty_state_shares": {"O": 0.03, "Si": 0.0, "Hf": 0.0, "Be": 0.0, "Ce": 0.97}, "threshold_shift_V": 0.23, "largest_force_left_eV_per_angstrom": 0.094, "dopants": {"Be": {"effective_coordination_number": 3.52, "oxygen_bond_angstrom": 1.634, "share_of_its_oxygens_on_Si": 0.3, "share_of_its_oxygens_on_Hf": 0.65}, "Ce": {"effective_coordination_number": 4.26, "oxygen_bond_angstrom": 2.209, "share_of_its_oxygens_on_Si": 0.3, "share_of_its_oxygens_on_Hf": 0.5}}, "Si_O_Si_bridges": 44, "oxygens_on_one_Si": 8, "O_O_bonds": 0}, "structure_from_the_learned_potentials": {"cell_angstrom": [10.5, 10.5, 28.0], "elements": "O O O O O O O O O Si O O Si Si O Si Si Si O O O O O O O Si O O O O O Si O O O O O O O O O O Si Si Si O Si O O O Si O O O Si Si O O Si Si Si O Si O Si Si O O Si O Si Si O Hf O O Hf Hf Hf O O Hf Hf O O O O Hf O O O O Hf Hf Hf Hf Hf O O O O Hf Hf O O O Hf O Hf O O O Hf Hf O O Hf O O Hf O Hf O O O Hf Hf O O O O O O Hf O O O O O O O O O O O Be Ce O O O Ce O O Be O Be O O Be Be Be O", "tags": "011011101101010001010010001001110010000111001101111111010001000001001111211122121221111211221111112221122222122211212222221212211111221222121111111111111111111111", "positions_angstrom": [[2.528, 2.356, 7.741], [2.678, 8.235, 10.933], [10.172, 0.181, 10.785], [9.384, 2.866, 5.468], [10.198, 2.3, 12.383], [0.84, 5.817, 10.994], [2.091, 1.267, 11.986], [5.701, 1.542, 8.126], [3.897, 2.015, 10.09], [2.556, 8.659, 9.371], [9.777, 0.232, 5.738], [10.12, 8.119, 10.145], [1.121, 2.605, 8.515], [0.568, 1.43, 11.344], [4.651, 5.591, 5.199], [5.046, 5.304, 8.353], [5.757, 1.38, 6.514], [10.368, 9.615, 9.556], [10.267, 6.33, 7.554], [7.261, 1.592, 13.086], [6.161, 8.542, 7.856], [0.676, 4.146, 8.359], [5.724, 7.971, 13.01], [8.3, 8.687, 6.187], [2.06, 7.514, 8.339], [2.782, 2.344, 6.123], [4.577, 2.286, 12.56], [6.246, 7.569, 5.413], [6.214, 5.723, 7.321], [7.754, 9.527, 12.715], [1.454, 9.832, 9.192], [10.321, 7.081, 11.367], [2.756, 3.814, 5.435], [6.211, 10.37, 6.039], [6.411, 2.005, 10.629], [10.495, 1.789, 7.674], [9.468, 9.701, 8.193], [2.093, 6.323, 6.03], [4.251, 1.66, 5.901], [4.065, 9.125, 9.072], [1.003, 2.273, 10.046], [6.344, 8.542, 10.477], [6.706, 8.83, 6.359], [8.045, 3.649, 6.055], [2.291, 7.818, 12.427], [2.688, 3.848, 11.537], [3.29, 5.213, 6.017], [5.93, 7.84, 16.298], [6.687, 10.314, 15.133], [4.914, 6.626, 9.306], [3.268, 2.33, 11.561], [5.461, 3.999, 9.214], [5.47, 10.438, 12.078], [8.949, 6.497, 11.984], [1.117, 7.121, 7.068], [5.924, 1.5, 12.089], [1.428, 1.684, 5.474], [7.371, 4.934, 5.227], [9.78, 4.975, 8.32], [1.769, 5.041, 12.084], [6.162, 5.963, 5.716], [6.855, 2.518, 6.078], [9.676, 9.382, 6.622], [8.59, 4.231, 7.495], [10.389, 1.69, 6.042], [5.393, 8.188, 9.201], [3.717, 4.89, 7.547], [0.492, 8.458, 6.377], [6.349, 9.055, 12.008], [9.092, 5.213, 9.739], [5.349, 2.4, 9.446], [7.742, 0.157, 13.907], [3.531, 9.062, 22.801], [0.05, 9.374, 17.651], [1.662, 8.2, 16.904], [9.216, 0.445, 14.406], [1.782, 2.661, 22.371], [1.783, 7.91, 22.369], [8.826, 6.742, 18.66], [7.034, 6.621, 22.738], [3.486, 5.592, 19.221], [3.531, 5.246, 21.271], [5.282, 7.909, 22.37], [0.964, 2.437, 14.984], [8.954, 5.162, 17.33], [9.174, 3.284, 14.335], [7.102, 5.447, 19.104], [0.036, 10.496, 21.27], [8.917, 8.185, 17.135], [0.912, 4.585, 13.38], [0.03, 3.812, 22.794], [5.281, 9.376, 20.981], [1.766, 1.735, 18.698], [5.23, 6.672, 18.694], [3.295, 9.639, 17.361], [8.663, 1.601, 18.644], [4.71, 8.38, 14.653], [3.665, 7.947, 18.393], [0.033, 6.622, 22.737], [3.534, 1.372, 22.743], [1.783, 4.125, 20.979], [5.168, 1.67, 18.526], [9.809, 1.831, 15.709], [8.785, 9.38, 20.977], [1.784, 1.399, 20.789], [8.786, 6.651, 20.783], [8.782, 2.659, 22.364], [0.033, 9.063, 22.795], [7.102, 4.204, 17.342], [7.03, 3.81, 22.79], [5.279, 1.397, 20.783], [7.034, 1.37, 22.734], [7.157, 9.286, 17.33], [1.84, 6.684, 18.639], [5.282, 6.648, 20.786], [7.287, 0.155, 19.021], [5.281, 2.66, 22.364], [8.782, 4.128, 20.976], [8.788, 1.4, 20.781], [0.032, 5.245, 21.269], [1.785, 6.647, 20.786], [7.033, 10.494, 21.268], [10.479, 0.306, 19.184], [3.532, 3.813, 22.797], [0.66, 7.874, 12.537], [7.031, 5.245, 21.269], [3.532, 10.495, 21.275], [0.067, 5.428, 19.191], [4.079, 10.108, 15.519], [9.052, 0.239, 17.081], [3.446, 2.695, 18.514], [3.39, 0.218, 19.102], [1.785, 9.374, 20.977], [8.784, 7.912, 22.366], [6.957, 7.923, 18.764], [3.532, 6.62, 22.741], [0.033, 1.371, 22.741], [5.28, 4.126, 20.975], [1.584, 0.323, 17.189], [7.033, 9.061, 22.794], [6.847, 5.305, 15.352], [5.322, 10.286, 17.529], [10.207, 6.524, 14.97], [5.336, 5.312, 17.256], [4.05, 6.572, 15.247], [5.388, 0.611, 15.983], [1.718, 6.32, 15.186], [6.9, 2.788, 18.866], [0.121, 7.938, 19.018], [8.349, 2.657, 16.84], [8.564, 5.447, 14.131], [5.537, 2.059, 16.606], [1.341, 5.39, 17.103], [0.358, 3.143, 13.758], [8.152, 4.152, 12.226], [8.612, 5.136, 11.146], [2.723, 6.236, 12.675], [0.131, 2.858, 18.089], [10.493, 4.525, 17.857], [5.518, 6.132, 15.922], [8.69, 2.833, 12.832], [2.872, 8.517, 13.727]]}, "structure_after_r2SCAN": {"cell_angstrom": [10.5, 10.5, 28.0], "elements": "O O O O O O O O O Si O O Si Si O Si Si Si O O O O O O O Si O O O O O Si O O O O O O O O O O Si Si Si O Si O O O Si O O O Si Si O O Si Si Si O Si O Si Si O O Si O Si Si O Hf O O Hf Hf Hf O O Hf Hf O O O O Hf O O O O Hf Hf Hf Hf Hf O O O O Hf Hf O O O Hf O Hf O O O Hf Hf O O Hf O O Hf O Hf O O O Hf Hf O O O O O O Hf O O O O O O O O O O O Be Ce O O O Ce O O Be O Be O O Be Be Be O", "tags": "011011101101010001010010001001110010000111001101111111010001000001001111211122121221111211221111112221122222122211212222221212211111221222121111111111111111111111", "positions_angstrom": [[2.528, 2.356, 7.741], [2.675, 8.13, 10.947], [10.125, 0.133, 10.779], [9.384, 2.866, 5.468], [10.172, 2.212, 12.386], [0.792, 5.746, 11.012], [2.068, 1.182, 11.945], [5.701, 1.542, 8.126], [3.876, 2.011, 10.08], [2.555, 8.624, 9.403], [9.777, 0.232, 5.738], [10.082, 8.058, 10.118], [1.121, 2.605, 8.515], [0.542, 1.371, 11.325], [4.651, 5.591, 5.199], [5.046, 5.304, 8.353], [5.757, 1.38, 6.514], [10.348, 9.565, 9.562], [10.267, 6.33, 7.554], [7.22, 1.495, 13.078], [6.161, 8.542, 7.856], [0.676, 4.146, 8.359], [5.63, 7.885, 12.923], [8.3, 8.687, 6.187], [2.06, 7.514, 8.339], [2.782, 2.344, 6.123], [4.538, 2.198, 12.567], [6.246, 7.569, 5.413], [6.214, 5.723, 7.321], [7.706, 9.419, 12.713], [1.445, 9.793, 9.254], [10.272, 7.022, 11.346], [2.756, 3.814, 5.435], [6.211, 10.37, 6.039], [6.38, 1.973, 10.636], [10.495, 1.789, 7.674], [9.468, 9.701, 8.193], [2.093, 6.323, 6.03], [4.251, 1.66, 5.901], [4.061, 9.117, 9.114], [0.958, 2.248, 10.04], [6.372, 8.504, 10.444], [6.706, 8.83, 6.359], [8.045, 3.649, 6.055], [2.228, 7.742, 12.435], [2.644, 3.779, 11.578], [3.29, 5.213, 6.017], [5.988, 7.697, 16.159], [6.606, 10.199, 15.086], [4.897, 6.621, 9.299], [3.239, 2.266, 11.558], [5.455, 3.994, 9.215], [5.438, 10.368, 12.037], [8.91, 6.44, 11.987], [1.117, 7.121, 7.068], [5.887, 1.429, 12.077], [1.428, 1.684, 5.474], [7.371, 4.934, 5.227], [9.78, 4.975, 8.32], [1.695, 4.953, 12.108], [6.162, 5.963, 5.716], [6.855, 2.518, 6.078], [9.676, 9.382, 6.622], [8.59, 4.231, 7.495], [10.389, 1.69, 6.042], [5.389, 8.177, 9.192], [3.717, 4.89, 7.547], [0.492, 8.458, 6.377], [6.311, 8.982, 11.977], [9.082, 5.203, 9.737], [5.335, 2.394, 9.447], [7.686, 0.057, 13.894], [3.491, 8.861, 22.814], [0.015, 9.188, 17.664], [1.638, 7.999, 16.912], [9.154, 0.33, 14.414], [1.742, 2.46, 22.384], [1.743, 7.709, 22.381], [8.787, 6.552, 18.67], [6.994, 6.42, 22.75], [3.446, 5.386, 19.224], [3.491, 5.045, 21.283], [5.242, 7.708, 22.382], [0.926, 2.298, 14.97], [8.93, 4.977, 17.342], [9.136, 3.154, 14.355], [7.061, 5.246, 19.116], [-0.004, 10.296, 21.283], [8.888, 7.996, 17.163], [0.832, 4.477, 13.392], [-0.01, 3.611, 22.807], [5.241, 9.176, 20.994], [1.733, 1.53, 18.711], [5.184, 6.453, 18.724], [3.254, 9.445, 17.362], [8.612, 1.406, 18.65], [4.687, 8.286, 14.608], [3.649, 7.739, 18.37], [-0.007, 6.422, 22.75], [3.494, 1.171, 22.756], [1.743, 3.925, 20.992], [5.141, 1.451, 18.535], [9.791, 1.681, 15.732], [8.744, 9.18, 20.99], [1.744, 1.198, 20.802], [8.746, 6.45, 20.796], [8.742, 2.458, 22.376], [-0.007, 8.863, 22.808], [7.072, 4.022, 17.351], [6.989, 3.609, 22.803], [5.239, 1.197, 20.796], [6.993, 1.17, 22.747], [7.128, 9.098, 17.312], [1.807, 6.484, 18.65], [5.242, 6.448, 20.798], [7.241, -0.032, 19.025], [5.24, 2.459, 22.377], [8.742, 3.928, 20.989], [8.748, 1.2, 20.794], [-0.008, 5.044, 21.282], [1.745, 6.447, 20.798], [6.992, 10.293, 21.281], [10.442, 0.107, 19.193], [3.492, 3.612, 22.809], [0.604, 7.839, 12.503], [6.991, 5.045, 21.281], [3.492, 10.294, 21.287], [0.034, 5.231, 19.2], [4.028, 9.959, 15.535], [9.025, 0.058, 17.082], [3.412, 2.47, 18.523], [3.349, -0.001, 19.108], [1.745, 9.173, 20.99], [8.744, 7.712, 22.378], [6.894, 7.72, 18.718], [3.492, 6.42, 22.753], [-0.007, 1.17, 22.753], [5.24, 3.926, 20.987], [1.55, 0.128, 17.192], [6.993, 8.861, 22.807], [6.865, 5.179, 15.316], [5.293, 10.074, 17.529], [10.236, 6.406, 14.962], [5.345, 5.192, 17.21], [4.028, 6.488, 15.248], [5.342, 0.428, 15.996], [1.732, 6.183, 15.203], [6.854, 2.605, 18.871], [0.091, 7.748, 19.023], [8.306, 2.479, 16.85], [8.571, 5.324, 14.115], [5.493, 1.868, 16.625], [1.308, 5.219, 17.105], [0.296, 3.022, 13.77], [8.173, 4.064, 12.213], [8.592, 5.085, 11.143], [2.626, 6.154, 12.727], [0.101, 2.664, 18.074], [10.46, 4.342, 17.864], [5.551, 6.048, 15.895], [8.676, 2.738, 12.837], [2.82, 8.426, 13.738]]}, "run_times": ["melt and quench of 2 cells with the learned potential PET-MAD, 64 runs (162 atoms): 1,854 to 4,591 s each on 4 vCPUs (AMD EPYC, Intel Xeon).", "r²SCAN relaxation, 128 runs (162 atoms): 320 to 6,192 s each on 16 vCPUs (AMD EPYC, Intel Xeon).", "HSE06 single point, 4 runs (162 atoms): 455 to 1,738 s each on 16 vCPUs (AMD EPYC, Intel Xeon)."]}